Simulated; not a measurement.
{"formula": "MnFeTe4", "space_group": "C2/m", "property": "magnetic ground state among collinear orders", "method": {"name": "r²SCAN+rVV10", "program": "dft", "known_error": "On metals of V to Ni other than oxides and halides in our tests, it told rightly whether a magnet has a net moment or is an antiferromagnet in 82 of 96, made strong magnets' net moments 14% too large on average, and gave moments to 13 of 22 that have no magnetic order. Its competing phases and elements may have used any of our builds. Put on one zero, their energies agreed within 0.13 meV per atom in nine of ten, but about one magnetic run in fifty ended in another state."}, "notes": ["The moments are spins alone, and a site's is that within a sphere whose radius is about 0.4 of its atom's shortest bond.", "A label such as Te1 counts that element's sites, in the structure's order.", "The values with spin–orbit coupling rest on a further run, with no atom moved and the spins started along c. All the others leave it out.", "The polarisation is averaged over about 0.1 eV.", "Moments that are too large can reverse the polarisation's sign, as they do in iron.", "In our tests, without rVV10, r²SCAN made most magnetic metals' net moments too large, a few by over half. A weak moment can be several times too large, and even a large one may not be real."], "caution": "Some of these results are doubtful; see the notes after them.", "structure": {"cell": {"a": 13.564, "b": 3.895, "c": 6.679, "beta": 119.84}, "sites": [["Mn", "2a", 0, 0, 0], ["Fe", "2d", 0, 0.5, 0.5], ["Te", "4i", 0.1239, 0, 0.7841], ["Te", "4i", 0.3739, 0, 0.7004]], "relaxed_in": "r²SCAN+rVV10", "starting_structure": "a calculated one from the Alexandria database"}, "values": {"magnetic_order": "ferrimagnetic", "kind_of_order_is_decided_in_this_method": false, "net_moment_μB_per_formula_unit": 3.27, "magnetisation_T": 0.25, "site_moments_μB": {"Mn": 3.62, "Fe": [2.75, -2.47], "Te1": -0.08, "Te2": -0.11}, "spin_polarisation_at_fermi_level_percent": 31, "with_spin_orbit": {"sizes_of_spin_moments_μB": {"Mn": 3.65, "Fe": {"from": 2.43, "to": 2.74}}, "net_spin_moment_μB_per_formula_unit": 3.36}, "without_it_on_the_same_k_points": {"sizes_of_spin_moments_μB": {"Mn": 3.64, "Fe": {"from": 2.41, "to": 2.72}}, "net_spin_moment_μB_per_formula_unit": 3.29}, "list_of_orders": [{"order": "parallel spins", "energy_meV_per_magnetic_atom": 0}, {"order": "the ground state's order (spins opposed in half of the Fe–Mn pairs at 3.86 Å, none of the Mn–Mn pairs at 3.94 Å, none at 6.63 Å and none at 6.98 Å)", "energy_meV_per_magnetic_atom": 9.4}, {"order": "spins opposed in half of the Fe–Mn pairs at 3.86 Å, all of the Mn–Mn pairs at 3.94 Å, all at 6.63 Å and half at 6.98 Å", "energy_meV_per_magnetic_atom": 14.1}, {"order": "Fe opposed to Mn (spins opposed in all of the Fe–Mn pairs at 3.86 Å, none of the Mn–Mn pairs at 3.94 Å, none at 6.63 Å and none at 6.98 Å)", "energy_meV_per_magnetic_atom": 29}]}, "ground_state": {"method": "r²SCAN+rVV10", "program": "dft", "energy_above_hull_meV_per_atom": 50}, "notes_on_the_results": {"notes": ["By their coarse meshes of k-points, the list's energies can be several meV off.", "The magnetic order is undecided, since the lowest states are too close to rank with confidence. One of them has a net moment of 5.5 μB per formula unit, and the values are for another. Spins are opposed in half of the Fe–Mn pairs at 3.87 Å and in all of the Fe–Fe pairs at 3.89 Å.", "This is the lowest state found from 13 collinear starts. The list's distances and energies, per Mn or Fe atom, are from rougher runs with fewer k-points, on the structure relaxed from parallel spins. With the two compared states relaxed and with the full k-points, this state lies 0.9 meV per Mn or Fe atom below parallel spins. The list leaves out further states, from +18.5 up.", "In its magnetic order, a distortion shifts atoms by up to 0.03 Å, which is averaged out in the structure that is given. Before that averaging, half of Fe has 6 Te (2 at 2.66 and 4 at 2.67 Å) and half has 6 Te (2 at 2.62, 2 at 2.64 and 2 at 2.65 Å)."]}}